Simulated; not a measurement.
{"formula": "YZrIn2", "space_group": "P4/mmm", "property": "electric field gradients and quadrupole couplings", "method": {"name": "r²SCAN", "program": "dft", "known_error": "In our tests on 74 crystals, none a known magnet or with a U, 83 quadrupole couplings lay typically 10% from the measured ones, but small ones can be far off, and in four salts with nearly degenerate d orbitals Fe's Mössbauer splittings were mostly 1.6 to 3 times too large."}, "notes": ["The gradients are for atoms at rest. Vzz is the tensor's principal value of largest size. A coupling is the size of eQVzz/h, for the isotope's tabulated quadrupole moment Q (Stone, IAEA, INDC(NDS)-0833, 2021).", "Spin–orbit coupling is left out, which can move the gradients at and beside In. In our tests it moved some heavy elements' by next to nothing, and Bi's in Bi₂Se₃ by over half.", "The gradients are those of the magnetic state, whose order, uneven filling of the orbitals or slight distortion can give a site a gradient or an asymmetry that the structure's symmetry forbids. Where it makes a site's atoms differ, the largest is given. An NQR line leaves out the hyperfine field of that order, which would split it.", "The remaining notes are on the crystal's structure and ground state.", "r²SCAN can give a metal moments that are too large, or that the real one lacks, and can choose the wrong order."], "caution": "Some of these results are doubtful; see the notes after them.", "values": {"sites": {"Y": {"Vzz_1e21_V_per_m2": -0.18, "asymmetry": 0.0}, "Zr": {"Vzz_1e21_V_per_m2": 4.89, "asymmetry": 0.0, "isotope": "91Zr", "quadrupole_coupling_size_MHz": 20.8, "highest_NQR_line_MHz": 6.24}, "In": {"Vzz_1e21_V_per_m2": -14.5, "asymmetry": 0.0, "Vzz_axis": "along c", "isotope": "115In", "quadrupole_coupling_size_MHz": 272, "highest_NQR_line_MHz": 45.3}}}, "structure": {"cell": {"a": 3.271, "c": 8.926}, "sites": [["Y", "1a", 0, 0, 0], ["Zr", "1b", 0, 0, 0.5], ["In", "2h", 0.5, 0.5, 0.2614]], "relaxed_in": "r²SCAN", "starting_structure": "a calculated one from the Alexandria database"}, "ground_state": {"method": "r²SCAN", "program": "dft", "energy_above_hull_meV_per_atom": 38, "magnetic_order": "antiferromagnetic", "kind_of_order_is_decided_in_this_method": false}, "notes_on_the_results": {"notes": ["By Löwdin's projections, In's p orbital along the axis of Vzz holds 0.94 electrons, and the two across it 0.72 each on average. These counts move charge from anions to cations, so they compare only between sites with like neighbours, and to about 0.03 electron. In our tests such counts followed large changes of a gradient, but not always those of about 10%.", "At Y and Zr, a coarser mesh of k-points may change the gradient by up to a quarter, or by 0.04 × 10²¹ V/m² where it is small.", "The remaining notes are on the crystal's structure and ground state.", "The magnetic order is undecided, since the lowest states are too close to rank with confidence."]}, "run_times": {"this_property": ["r²SCAN single point with electric field gradients, 2 runs (8 atoms, spin-polarised): 35 s (968 k-points) and 48 s (2,028 k-points) on 16 vCPUs (AMD EPYC).", "r²SCAN single point (8 atoms, 1,156 k-points, spin-polarised): 46 s on 16 vCPUs (AMD EPYC).", "Together these used 34 vCPU-minutes."]}}